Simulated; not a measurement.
{"formula": "CuAu2InO6", "space_group": "C2/c", "property": "one free layer's structure and bands, and the energy to peel it off the crystal", "method": {"name": "r²SCAN+rVV10, with HSE06 for the gap that is marked so", "program": "dft", "known_error": "In our tests its exfoliation energies lay within the wide scatter of measurements for three crystals and 35% under the one measurement for a fourth, the gaps of 11 monolayers were on average a fifth narrower than tunnelling spectra give on a substrate (which itself narrows them), and the ionisation energies of three dichalcogenides were within 0.15 eV of the usual values on a substrate, so that with the narrow gaps their affinities came out 0.4 to 0.6 eV too large, while wide-gap BN's ionisation energy was 1.5 eV too small. Those tests were all without HSE06."}, "notes": ["Energies are for each Å² that the layer has in the crystal.", "Here k is in the reciprocal vectors of the layer's cell.", "The layer's other figures leave out spin–orbit coupling.", "The layer was relaxed with about 14 Å of vacuum between its images, keeping its symmetry, and wasn't tested for distortions or unstable vibrations. Its cell is converged to about 0.3% by its stress, with any steps made between relaxations in fixed cells.", "The space group and the ground state are the bulk crystal's, as are the sizes of the errors in the later notes, though their warnings about the method hold for the layer too.", "The remaining notes are on the crystal's structure and ground state.", "r²SCAN binds monovalent Cu in oxides too weakly against divalent Cu and the metal, by about 0.1 eV for each Cu atom in our test against measurement. So it makes Cu₂O unstable against CuO and Cu, though the real one is stable.", "r²SCAN+rVV10 puts Cu's and Ag's filled d levels too high, so such a compound's gap is typically 0.8 to 1.5 eV too narrow, and can close."], "caution": "Some of these results are doubtful; see the notes after them.", "values": {"exfoliation_energy_meV_per_Å2": 35.2, "exfoliation_energy_meV_per_atom": 131, "exfoliation_energy_without_relaxing_the_layer_meV_per_Å2": 44.6, "layer_band_gap_eV": 0.91, "layer_gap_is_direct": false, "layer_least_direct_gap_eV": 1.43, "layer_valence_top_at": "Γ", "layer_conduction_bottom_at": "a point near k = (0.6, −0.28)", "layer_band_gap_hse06_eV": 2.15, "layer_band_gap_with_spin_orbit_eV": 0.92, "layer_ionisation_energy_eV": 6.81, "layer_electron_affinity_eV": 5.91, "layer_magnetic_order": "none", "layer_thickness_between_outermost_nuclei_Å": 1.87, "layer_strain_when_freed_percent": {"least": -4.2, "greatest": -2.5}, "layer_spacing_in_the_crystal_Å": 3.4, "shortest_contact_between_layers_Å": 2.63}, "structure": {"free_layer": {"layer_group_in_its_standard_setting": "c2/m11", "cell": {"a": 6.237, "b": 6.395, "gamma": 119.18}, "columns": ["element", "x", "y", "height_Å"], "atoms": [["Cu", 0.5, 0.0, 0.0], ["Au", 0.0, 0.5, 0.0], ["Au", 0.5, 0.5, 0.0], ["In", 0.0, 0.0, 0.0], ["O", 0.822, 0.6441, -0.935], ["O", 0.3747, 0.1767, -0.797], ["O", 0.802, 0.1767, -0.797], ["O", 0.198, 0.8233, 0.797], ["O", 0.6253, 0.8233, 0.797], ["O", 0.178, 0.3559, 0.935]], "relaxed_in": "r²SCAN+rVV10"}, "bulk_crystal": {"cell": {"a": 11.459, "b": 6.509, "c": 7.006, "beta": 103.86}, "sites": [["Cu", "4e", 0, 0.1214, 0.25], ["Au", "8f", 0.247, 0.3656, 0.2444], ["In", "4e", 0, 0.6305, 0.25], ["O", "8f", 0.069, 0.3309, 0.1358], ["O", "8f", 0.079, 0.0884, 0.6492], ["O", "8f", 0.195, 0.3876, 0.8587]], "relaxed_in": "r²SCAN+rVV10", "starting_structure": "a calculated one from the Alexandria database"}}, "ground_state": {"method": "r²SCAN+rVV10", "program": "dft", "energy_above_hull_meV_per_atom": 44, "magnetic_order": "none"}, "notes_on_the_results": {"notes": ["Where the edges lie is less sure than the gap, since other valleys may come close.", "In HSE06, by the DFT code, at the same positions and without spin–orbit coupling, the layer's gap is 2.15 eV, indirect by 0.52 eV. The crystal's gap in HSE06 is 1.86 eV.", "In the DFT code's r²SCAN+rVV10, the layer's gap is 0.92 eV with spin–orbit coupling and 0.91 eV without.", "The shortest contact between the crystal's layers is Au–O, which may be partly a chemical bond, unlike those in the van der Waals crystals of our tests.", "The longer bonds between the layers would make the crystal count as three-dimensional if all were about 0.1 Å shorter, so calling it layered says little about how firmly the layers hold."]}, "run_times": {"this_property": ["r²SCAN+rVV10 single point, 9 runs (20 atoms, 150 k-points): 11 to 18 s each on 16 vCPUs (AMD EPYC), summing to 2.4 min.", "r²SCAN+rVV10 single point, 3 runs (10 atoms, cell with vacuum): from 12 s to 19 s (both of those: 25 k-points) on 4 vCPUs (AMD EPYC), summing to 45 s.", "r²SCAN+rVV10 relaxation in a fixed cell, 6 runs (10 atoms, 25 k-points, cell with vacuum): from 9 s to 13 s (both of those: 5 steps) on 16 vCPUs (AMD EPYC), summing to 66 s.", "r²SCAN+rVV10 single point with band energies, 6 runs (10 atoms, 25 k-points, cell with vacuum): from 10 s (bands at 45 k-points) to 15 s (bands at 70 k-points) on 16 vCPUs (AMD EPYC), summing to 71 s.", "HSE06 single point with band energies (10 atoms, 30 k-points, bands at 3 k-points): 28 s on 32 vCPUs (AMD EPYC).", "HSE06 single point with band energies (20 atoms, 4×4×4 k-mesh, bands at 4 k-points): 50 s on 16 vCPUs (AMD EPYC).", "r²SCAN+rVV10+SOC single point with band energies (10 atoms, 24 k-points, bands at 13 k-points, cell with vacuum): 13 s on 16 vCPUs (AMD EPYC).", "Together these used 1.8 vCPU-hours."]}}